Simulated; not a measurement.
{"material": "amorphous Ti₅₄Nb₂₆W₂₀ oxide", "family": "optical oxide films and glasses", "design": {"base": "Ti", "second": "Nb", "second_percent": 26, "third": "W", "third_percent": 20, "fourth": null, "fourth_percent": 0}, "nominal_atomic_percent": {"Nb": 7.81, "O": 69.97, "Ti": 16.22, "W": 6.01}, "method": "One cell of this glass, which learned potentials quenched from the melt and DFT then relaxed. One cell's values scatter about the glass's. Springs kept the hot anions from pairing. So fast a quench leaves more disorder than a real glass has, and the composition may really crystallise or unmix. VASP then calculated the cells in r²SCAN+rVV10 at one k-point, without spin. A cell counts as relaxed if no force is over 0.15 eV/Å. A learned potential proposes how the ions follow a strain or a field, and directions in which it slides are pinned. That can leave one cell's modulus a fifth too high. The moduli are Voigt's averages, an upper bound. Neighbours are counted within 1.32 times the cation's usual distance to its three nearest anions, and their means are over the cations. The mean bond length averages each kind of bond's median. The formation energy is from the elements' crystals and molecules, whose runs had their own cutoff and k-meshes, with no correction. The electrons' responses are plain r²SCAN's. The spectrum is of independent electrons on a finer mesh, with the empty bands raised by HSE06's shift. Tauc's line is fitted where α is 30,000 to 200,000 per cm, and no gap is given where it ends well below the cells' lowest transitions. The index is at 633 nm, from ε∞ in a finite field, with that spectrum's dispersion.", "check_against_measurements": {"summary": "Against measurements on dense films and bulk glasses of oxides and oxynitrides, this method's mean error, and its root-mean-square error in a change, were: density 1% low and 5% (45 cases); Young's modulus 18% low and 21% (29 cases); index 1% high and 3% (34 cases); dielectric constant κ 3% low and 37% (76 cases); Tauc gap 13% low and 23% (31 cases, and 1 with no value). Over amorphous materials of all sorts, they were 1% high and 2% for 50 bond lengths, and 1% high and 13% for 53 coordination numbers. No formation energy or thermal conductivity was compared.", "properties": {"density": {"bar": "met", "least_change_taken_as_resolved": "12%"}, "Young's modulus": {"bar": "missed, with an error in a change of 21% (23% among films), against a bar of 11% and 64% for predicting no change", "least_change_taken_as_resolved": "26%"}, "refractive index": {"bar": "missed, with an error in a change of 4.1% among films, against a bar of 3.5% and 19% for predicting no change", "least_change_taken_as_resolved": "7%"}, "dielectric constant κ": {"bar": "missed, with an error in a change of 37% (45% among films), against a bar of 15% and 90% for predicting no change", "least_change_taken_as_resolved": "57%"}, "Tauc gap": {"bar": "missed, with an error in a change of 23%, against a bar of 9% and 39% for predicting no change", "least_change_taken_as_resolved": "26%"}, "mean bond length": {"bar": "missed, with an error in a change of 2.7% among films, against a bar of 2% and 22% for predicting no change", "least_change_taken_as_resolved": "4%"}, "mean coordination number": {"bar": "missed, with an error in a change of 13% (15% among films), against a bar of 10% and 69% for predicting no change", "least_change_taken_as_resolved": "17%"}}}, "atoms_in_the_cell": {"Nb": 8, "O": 70, "Ti": 16, "W": 6}, "density_g_per_cm3": 4.438, "youngs_modulus_gpa": 84.495, "mean_coordination": 5.233, "mean_bond_length_angstrom": 1.891, "formation_energy_ev_per_atom": -2.905, "static_dielectric_constant": 20.382, "refractive_index": 2.181, "tauc_gap_ev": 4.088, "bulk_modulus_gpa": 58.278, "shear_modulus_gpa": 33.573, "electronic_dielectric_constant": 4.489, "hse06_gap_between_levels_at_gamma_ev": 4.099, "failures": [], "structure_from_the_learned_potential": {"cubic_cell_side_angstrom": 11.169, "positions_angstrom": {"Nb": [[9.229, 9.805, 10.399], [7.191, 0.252, 2.535], [7.076, 3.895, 3.777], [9.601, 6.836, 9.39], [8.14, 9.296, 5.419], [2.645, 10.042, 2.336], [1.639, 2.983, 2.128], [4.135, 1.991, 3.468]], "O": [[5.174, 7.934, 3.058], [9.133, 7.837, 6.029], [5.633, 5.324, 9.527], [7.574, 2.166, 2.925], [3.671, 6.165, 4.298], [8.623, 7.936, 10.919], [6.458, 5.763, 3.879], [5.536, 3.219, 7.624], [3.076, 0.199, 3.528], [3.804, 8.148, 5.763], [8.724, 0.3, 9.193], [9.306, 2.997, 1.062], [4.587, 10.753, 6.839], [4.565, 5.219, 0.947], [1.441, 4.483, 1.031], [7.171, 9.889, 9.891], [0.811, 0.945, 5.521], [3.114, 2.072, 1.571], [9.839, 9.34, 1.183], [9.869, 1.918, 7.405], [7.066, 1.182, 6.687], [10.635, 6.449, 7.878], [0.282, 1.599, 1.9], [9.742, 6.521, 1.983], [3.498, 6.256, 8.353], [8.904, 5.219, 9.888], [10.134, 5.553, 5.1], [3.405, 4.333, 6.881], [1.521, 4.877, 9.304], [5.433, 0.827, 8.97], [5.558, 5.97, 6.338], [9.223, 0.479, 2.217], [6.457, 8.241, 5.268], [10.105, 8.963, 9.114], [1.484, 6.324, 6.174], [3.08, 1.711, 7.112], [7.846, 7.301, 8.521], [7.529, 3.571, 5.522], [2.437, 8.45, 3.238], [9.45, 1.864, 4.616], [10.264, 2.913, 9.904], [5.304, 7.625, 10.868], [5.313, 3.426, 3.108], [10.47, 0.089, 10.824], [1.456, 10.406, 0.938], [5.087, 8.439, 8.185], [7.374, 10.685, 4.204], [5.436, 0.729, 2.625], [6.999, 6.957, 1.425], [0.903, 0.987, 8.559], [2.53, 3.081, 3.796], [1.954, 10.025, 6.363], [8.56, 8.396, 3.452], [0.962, 3.55, 6.955], [9.824, 10.321, 5.454], [7.141, 4.438, 0.509], [11.083, 3.573, 3.242], [0.5, 10.365, 3.257], [0.965, 6.11, 3.373], [7.523, 9.784, 7.116], [0.476, 8.295, 5.113], [2.766, 8.957, 8.697], [7.525, 2.517, 9.664], [4.179, 9.697, 1.251], [7.12, 9.585, 1.592], [8.73, 4.384, 3.094], [6.844, 0.772, 0.401], [11.027, 6.701, 10.66], [4.812, 1.8, 5.187], [2.646, 7.048, 10.829]], "Ti": [[1.38, 5.745, 10.835], [0.38, 10.213, 5.048], [9.608, 2.313, 2.762], [10.973, 10.976, 1.555], [3.766, 7.604, 9.519], [6.836, 8.735, 8.421], [10.341, 1.379, 9.159], [5.577, 8.555, 1.428], [4.924, 4.936, 7.69], [8.582, 2.079, 6.133], [8.653, 3.603, 10.733], [1.975, 5.148, 7.51], [10.71, 6.936, 6.096], [10.47, 5.262, 3.379], [5.298, 1.54, 6.956], [2.023, 7.064, 4.413]], "W": [[1.354, 1.803, 6.989], [3.487, 9.395, 7.025], [6.969, 0.794, 9.83], [5.32, 6.908, 4.702], [5.939, 5.723, 0.095], [8.643, 7.885, 1.758]]}}, "structure_relaxed_by_dft": {"cubic_cell_side_angstrom": 11.177, "positions_angstrom": {"Nb": [[9.271, 9.824, 10.364], [7.203, 0.246, 2.517], [7.062, 3.904, 3.702], [9.559, 6.825, 9.415], [8.147, 9.315, 5.408], [2.627, 10.048, 2.357], [1.631, 2.973, 2.139], [4.134, 1.98, 3.471]], "O": [[5.174, 7.917, 3.046], [9.153, 7.846, 6.002], [5.687, 5.312, 9.553], [7.58, 2.16, 2.914], [3.673, 6.152, 4.328], [8.622, 7.983, 10.9], [6.45, 5.769, 3.867], [5.56, 3.21, 7.642], [3.086, 0.181, 3.555], [3.83, 8.152, 5.759], [8.742, 0.311, 9.168], [9.316, 2.983, 1.098], [4.643, 10.74, 6.852], [4.542, 5.274, 0.942], [1.423, 4.461, 1.016], [7.2, 9.908, 9.878], [0.814, 0.949, 5.511], [3.096, 2.043, 1.579], [9.863, 9.344, 1.169], [9.758, 2.073, 7.448], [7.073, 1.183, 6.69], [10.56, 6.385, 7.891], [0.279, 1.583, 1.949], [9.777, 6.546, 1.965], [3.538, 6.235, 8.357], [8.765, 5.283, 10.026], [10.157, 5.529, 5.12], [3.455, 4.338, 6.858], [1.538, 4.867, 9.291], [5.432, 0.825, 8.988], [5.586, 5.979, 6.339], [9.237, 0.462, 2.254], [6.472, 8.257, 5.263], [10.163, 8.965, 9.104], [1.484, 6.322, 6.206], [3.139, 1.689, 7.152], [7.861, 7.331, 8.488], [7.437, 3.604, 5.473], [2.454, 8.441, 3.249], [9.433, 1.897, 4.644], [10.242, 3.004, 9.941], [5.312, 7.628, 10.874], [5.295, 3.418, 3.067], [10.455, 0.132, 10.846], [1.463, 10.434, 0.935], [5.093, 8.426, 8.172], [7.391, 10.694, 4.198], [5.444, 0.722, 2.626], [7.039, 6.939, 1.39], [0.83, 1.033, 8.525], [2.53, 3.064, 3.81], [1.982, 10.052, 6.386], [8.558, 8.403, 3.446], [1.003, 3.538, 6.922], [9.853, 10.315, 5.443], [7.073, 4.344, 0.632], [11.096, 3.584, 3.247], [0.529, 10.345, 3.256], [0.972, 6.112, 3.378], [7.559, 9.802, 7.117], [0.499, 8.292, 5.147], [2.784, 8.946, 8.706], [7.533, 2.525, 9.688], [4.176, 9.707, 1.275], [7.115, 9.567, 1.587], [8.748, 4.417, 3.097], [6.884, 0.742, 0.404], [11.021, 6.675, 10.642], [4.825, 1.799, 5.193], [2.642, 7.026, 10.813]], "Ti": [[1.372, 5.725, 10.829], [0.404, 10.202, 5.054], [9.633, 2.305, 2.796], [10.975, 10.981, 1.543], [3.783, 7.595, 9.53], [6.841, 8.763, 8.406], [10.29, 1.488, 9.136], [5.556, 8.559, 1.414], [4.968, 4.935, 7.69], [8.517, 2.166, 6.131], [8.617, 3.612, 10.805], [2.019, 5.138, 7.505], [10.703, 6.914, 6.124], [10.473, 5.271, 3.381], [5.295, 1.536, 6.963], [2.024, 7.062, 4.423]], "W": [[1.408, 1.797, 6.971], [3.518, 9.394, 7.032], [6.981, 0.79, 9.83], [5.322, 6.918, 4.702], [5.97, 5.7, 0.122], [8.661, 7.908, 1.748]]}}, "run_times": ["melt and quench on the learned potential PET-MAD-S 1.6 (with VASP's single points, to correct its pressure), 6 runs (100 to 103 atoms): 9,106 to 13,223 s each on 4 vCPUs (Intel Xeon).", "r²SCAN+rVV10 relaxation in VASP, 6 runs (100 to 103 atoms): 545 to 9,752 s each on 16 vCPUs (AMD EPYC, Intel Xeon).", "r²SCAN response to a field in VASP, 4 runs (100 to 103 atoms): 3,234 to 5,670 s each on 16 vCPUs (AMD EPYC, Intel Xeon).", "r²SCAN+rVV10 force constants in VASP, 4 runs (100 to 103 atoms): 609 to 1,027 s each on 16 vCPUs (AMD EPYC, Intel Xeon).", "r²SCAN+rVV10 elastic constants in VASP, 6 runs (100 to 103 atoms): 1,532 to 3,253 s each on 16 vCPUs (AMD EPYC, Intel Xeon).", "HSE06 levels in VASP, 4 runs (100 to 103 atoms): 318 to 436 s each on 16 vCPUs (AMD EPYC).", "r²SCAN optical spectrum in VASP, 4 runs (100 to 103 atoms): 626 to 1,045 s each on 16 vCPUs (AMD EPYC, Intel Xeon).", "r²SCAN response to a field in VASP (again, by damped steps, as the Born charges had missed their sum rule) (100 atoms): 5,224 s on 16 vCPUs (AMD EPYC)."]}